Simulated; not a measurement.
{"formula": "Rh2CoSb", "space_group": "I4/mmm", "property": "orbital make-up of the electronic states", "method": {"name": "r²SCAN, with Löwdin's projections of the states", "program": "our DFT code", "known_error": "In our tests on 61 crystals, our DFT code and VASP agreed within 0.05 eV on a centre and 1 point on a share nine times in ten, but another choice of orbitals often changes a share by 10 to 60% of itself, and typically moves a centre by 0.1 eV, or by 0.3 for an early metal's d and 0.7 for a metal's p."}, "notes": ["Our DFT code projects the states on free atoms' orbitals, made orthogonal by Löwdin's method, and our own script averages over energy, so counts and shares are approximate.", "A shell's centre is the mean energy of the middle 80% of its filled states, over all its element's atoms, and its marks are the means around their 10% and 90% points. Its count includes its share of the bonds, so a formally empty shell has one too.", "Energies are from the Fermi level, and states are counted down to −12 eV, or −17 for Sb 5s and Sb 5p. A shell may have gaps between its marks, so its centre is a mean and needn't be a level. Weight in a distant band can pull a mark far out, and the centre too.", "Densities of states are of both spins, and are converged to about 5%, except beside narrow peaks and in dips. Those at the Fermi level are averaged over about 0.1 eV, so beside a steep edge they take in its tail.", "The rest of the states lies in shells that aren't named, such as most elements' outer s, or in no orbital, as between the atoms. Most metals' empty p shells aren't projected on, so their neighbours' counts and shares take in part of that weight.", "These states are calculated without spin–orbit coupling, which would split Sb 5p.", "The remaining notes are on the crystal's structure and ground state.", "r²SCAN puts the magnetic metals Cr, Fe and Co too low in energy beside many of their compounds, so one that has been made can seem unstable, most of all where that element is among its competing phases.", "r²SCAN can give a metal moments that are too large, or that the real one lacks, and can choose the wrong order."], "structure": {"cell": {"a": 4.026, "c": 7.189}, "sites": [["Rh", "4d", 0, 0.5, 0.25], ["Co", "2a", 0, 0, 0], ["Sb", "2b", 0, 0, 0.5]], "relaxed_in": "r²SCAN", "starting_structure": "a calculated one from the Materials Cloud three-dimensional crystals database, as copied in the data set Massive Atomic Diversity"}, "values": {"filled_shells": {"Rh 4d": {"electrons_per_atom": 8.5, "centre_eV": -2.83, "lower_mark_eV": -5.3, "upper_mark_eV": -1.0}, "Co 3d": {"electrons_per_atom": 7.7, "centre_eV": -2.34, "lower_mark_eV": -4.5, "upper_mark_eV": -0.7}, "Sb 5s": {"electrons_per_atom": 1.5, "centre_eV": -11.05, "lower_mark_eV": -11.9, "upper_mark_eV": -5.6}, "Sb 5p": {"electrons_per_atom": 3.3, "centre_eV": -5.17, "lower_mark_eV": -7.0, "upper_mark_eV": -1.7}}, "states_at_the_fermi_level_per_eV_per_atom": 0.3, "mean_states_per_eV_per_atom_in_ranges_from_the_fermi_level": {"−1.5 to 0 eV": 1.12, "−0.3 to 0 eV": 0.38, "0 to 0.3 eV": 0.25, "0 to 1.5 eV": 0.68}, "shares_at_the_fermi_level_percent": {"Rh 4d": 47, "Co 3d": 26, "Sb 5p": 14, "Sb 5s": 2, "the rest": 10}, "states_at_the_fermi_level_per_eV_per_atom_of_its_element": {"Rh 4d": 0.28, "Co 3d": 0.31, "Sb 5s": 0.022, "Sb 5p": 0.17}}, "ground_state": {"method": "r²SCAN", "program": "our DFT code", "energy_above_hull_meV_per_atom": 46, "magnetic_order": "ferromagnetic"}, "notes_on_the_results": {"notes": ["Within 1.5 eV of the Fermi level the density of states, per eV and atom and averaged over about 0.1 eV, is highest (1.74) at −0.85 eV. It stays above half of that from −2.68 to −0.58 eV. Within 1.5 eV of the Fermi level it is lowest (0.22) at +0.35 eV."]}, "run_times": {"this_property": ["Our DFT code, r²SCAN single point with density of states (4 atoms, 10×10×10 k-mesh, 19×19×19 k-mesh for the density of states, spin-polarised): 22 s on 16 vCPUs (AMD EPYC)."]}}